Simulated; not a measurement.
{"formula": "Ca3Mg2Al", "space_group": "P4/mmm", "property": "relaxed structure and formation energy", "method": {"name": "r²SCAN", "program": "dft", "known_error": "On alloys and other crystals with few anions or none in our tests, it missed measured formation enthalpies by 0.05 eV per atom and volumes by 1.5% on average. Its competing phases and elements may have used any of our builds. Put on one zero, their energies agreed within 0.13 meV per atom in nine of ten, but about one magnetic run in fifty ended in another state."}, "notes": ["A learned potential took the relaxation's first steps, and DFT finished it. No distortion of lower symmetry was looked for, except any that an order of spins or orbitals brings, so the crystal may be unstable against one.", "The hull is built from a list of measured and predicted phases of these elements, in the same method. Most of those were relaxed by a learned potential and then loosely by DFT, which in a few left the potential's cell as it was.", "The states at the Fermi level are averaged over about 0.1 eV.", "A label such as Ca1 counts that element's sites, in the structure's order.", "The formation energy is relative to fcc Ca, hcp Mg and fcc Al.", "Our list of phases has no other structure of this formula, so none was compared."], "values": {"formation_energy_eV_per_atom": -0.126, "energy_above_hull_meV_per_atom": 46, "cohesive_energy_eV_per_atom": 2.34, "band_gap_eV": 0.0, "states_at_fermi_level_per_eV_per_atom": 0.63, "unenhanced_sommerfeld_coefficient_mJ_per_K2_per_mol_of_atoms": 1.48, "density_g_per_cm3": 1.85, "volume_Å3_per_atom": 29.22, "magnetic_order": "none", "dimensions_of_bonding": 3, "is_polar": false, "nearest_neighbours_Å": {"Ca–Al": 3.25, "Ca–Mg": 3.42}, "neighbours": {"Ca1": "8 Mg at 3.43 Å and 4 Ca at 3.83 Å", "Ca2": "4 Al at 3.25 Å, 4 Mg at 3.42 Å and 5 Ca (1 at 3.58 and 4 at 3.83 Å)", "Mg": "8 Ca (4 at 3.42 and 4 at 3.43 Å)", "Al": "8 Ca at 3.25 Å [cube]"}, "shortest_distances_of_other_pairs_Å": {"Mg–Mg": 3.83, "Al–Al": 3.83, "Mg–Al": 3.87}, "lowest_mixture_of_other_formulas": [{"formula": "CaMg2", "space_group": "P6_3/mmc", "share_of_atoms": 0.5, "formation_energy_eV_per_atom": -0.131, "structure_is_from": "the Materials Project"}, {"formula": "Ca8Al3", "space_group": "P-1", "share_of_atoms": 0.393, "formation_energy_eV_per_atom": -0.185, "structure_is_from": "the Materials Project"}, {"formula": "Ca4Al5", "space_group": "P6_3/mmc", "share_of_atoms": 0.107, "formation_energy_eV_per_atom": -0.315, "structure_is_by_analogy": true}], "energy_above_that_mixture_meV_per_atom": 46}, "structure": {"cell": {"a": 3.831, "c": 11.947}, "sites": [["Ca", "1a", 0, 0, 0], ["Ca", "2g", 0, 0, 0.3502], ["Mg", "2h", 0.5, 0.5, 0.1761], ["Al", "1d", 0.5, 0.5, 0.5]], "relaxed_in": "r²SCAN", "before_relaxation": {"source": "a calculated one from the Alexandria database", "space_group": "P4/mmm", "cell": {"a": 3.802, "c": 12.087}, "sites": [["Ca", "1a", 0, 0, 0], ["Ca", "2g", 0, 0, 0.3508], ["Mg", "2h", 0.5, 0.5, 0.1754], ["Al", "1d", 0.5, 0.5, 0.5]]}}, "notes_on_the_results": {"notes": ["The relaxed crystal is itself among the listed phases, one from Alexandria.", "No lower state came from starting with parallel or opposed spins. The first, coarse run had moments, which died in the relaxation."]}, "run_times": {"relaxation_and_ground_state": ["The learned potential PET-MAD, first guess at the structure, which DFT may not use (6 atoms): 14 s on 4 vCPUs (AMD EPYC).", "r²SCAN single point, 12 runs: from 5 s (6 atoms, 243 k-points, light settings) to 13 s (12 atoms, 100 k-points, spin-polarised, light settings) on 4 vCPUs (AMD EPYC), summing to 1.8 min.", "r²SCAN single point (12 atoms, 128 k-points, spin-polarised, light settings): 9 s on 16 vCPUs (AMD EPYC).", "r²SCAN relaxation, 2 runs (6 atoms, 196 k-points, spin-polarised, 5 steps): 10 to 11 s each on 16 vCPUs (AMD EPYC).", "r²SCAN single point with band energies (6 atoms, 256 k-points, bands at 126 k-points): 10 s on 4 vCPUs (AMD EPYC).", "Together these used 17 vCPU-minutes."]}}